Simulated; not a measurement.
{"material": "amorphous Hf₀.₆Zr₀.₄O₂ on monolayer MoS₂", "family": "amorphous insulators on monolayer channels", "design": {"channel": "MoS2", "host": "Hf", "guest": "Zr", "share": 0.4, "nitrogen": 0}, "what": "one periodic stack of amorphous Hf₀.₆Zr₀.₄O₂ and monolayer MoS₂, with two interfaces", "formula": "Hf21Mo12Zr14H8O74S24", "method": "A stack is periodic, with one perfect trigonal prismatic sheet of 12 formula units between the two faces of a film of the insulator. The film was melted and quenched alone by the learned potential PET-MAD, with every mass set to 25 u, and four hydrogens on each face, which extra anions balance (two H₂O in an oxide). Restraints kept it within 21 Å, the anions apart, and each hydrogen on an anion near its face. That potential, with D3's dispersion, laid the sheet on the film and set the stack's height. Then r²SCAN+rVV10 relaxed its atoms for up to about eight steps at Γ, and r²SCAN at one other k-point lined up the sheet and the film's middle by the potentials at their atoms. The insulator's edges are medians over 6 cells of the glass alone, which PET-MAD quenched and r²SCAN relaxed. They are from PBE0 with 1/ε∞ of exact exchange, in one snapshot of PET-MAD's zero-point and 300 K vibrations. The sheet is cut from the 2H crystal, as r²SCAN+rVV10 relaxes that. Its edges are the free sheet's in HSE06, each moved as spin–orbit coupling moves r²SCAN's. The code is our DFT code, but for the crystal, the spin–orbit shifts and the glass's ε∞, which are VASP's.", "check_against_measurements": {"summary": "This method failed its check, against 20 barriers for holes by photoemission on MoS₂ and WS₂ of one or more layers. A change of insulator was 1.31 eV off (root mean square), where 0.5 was allowed and predicting no change gives 1.28. The values were 1.0 eV off, and the worst, one each of TiO₂ and ZnO, 2.5 eV. Three changes of channel on silica were 0.95 eV off, against 0.57. Six conduction edges by internal photoemission were from 0.4 eV too low to 1.4 eV too high. These figures are from before hydrogen was tethered to the anions in the melt. The channel's gap, which the barrier for electrons subtracts, is unchecked, as are the density, the permittivity and the bonds.", "properties": {}}, "caveats": ["The barriers rest on the dipoles of the film's faces, which the potential and the assumed amount of hydrogen set, and the standard errors leave that out. The potential feels no long-range field, and nothing keeps a film unpolarised. So a stack's barriers are for the film's middle, between faces whose own can differ by 2 eV. An insulator that is grown on a sheet may meet it quite differently, and its screening of the sheet's gap isn't included.", "A stack has a gap if r²SCAN gives it over 0.3 eV at its one k-point. The others are averaged in, and the mean is unsound if they are the majority.", "By our own rule, a cell is partly crystallised if its cations' strongest Bragg peak is over half a perfect crystal's. Glassy ones have 0.15 to 0.4 of it, and some lie between.", "The hybrid's gaps of these glasses can miss those of real films by about 2 eV either way. Silica's is 9.9 eV against a measured 8.9 (Afanas'ev and Stesmans, 2000).", "The quick quench leaves defects in some films, such as molecules of water, or silicon with under four anions."], "against_photoemission": "This very pair wasn't compared. In the check's Hf₀.₆₄Al₀.₃₆O₁.₈₂ on multilayer MoS₂, the barrier for holes is 0.34 eV below one group's measured value. In the check's HfO₂ on multilayer MoS₂, the barrier for holes is 0.19 eV above the median of 2 series of measurements (whose values span 0.2 eV). This design may miss by another amount.", "this_stack": {"electron_barrier_ev": 2.499, "hole_barrier_ev": 1.21, "r2scan_gap_at_one_k_point_ev": 2.121}, "mean_of_all_stacks": {"electron_barrier_ev": 2.072, "hole_barrier_ev": 1.637, "percent_with_a_gap": 100.0}, "partly_crystallised": false, "strongest_bragg_peak_of_the_cations": 0.333, "closest_pair_across_without_hydrogen": {"atoms": "S–O", "angstrom": 2.85}, "hydrogens_on_no_anion": 0, "oxygens_with_two_or_more_hydrogens": 0, "quench_ps": 13.8, "structure_from_learned_potential": {"lattice_angstrom": [[11.0, 0.0, 0.0], [-5.5, 9.526, 0.0], [0.0, 0.0, 23.924]], "sites_fractional": [["Mo", 0.1779, 0.6819, 0.0657], ["S", 0.8442, 0.3482, 0.0004], ["S", 0.8433, 0.3479, 0.1306], ["Mo", 0.3438, 0.0147, 0.0653], ["S", 0.0103, 0.6819, 0.0011], ["S", 0.0103, 0.6807, 0.1309], ["Mo", 0.1773, 0.1804, 0.066], ["S", 0.8438, 0.848, 0.0033], ["S", 0.8442, 0.8485, 0.1312], ["Mo", 0.3451, 0.5142, 0.0674], ["S", 0.0105, 0.1812, 0.0011], ["S", 0.0098, 0.1803, 0.1305], ["Mo", 0.5111, 0.8491, 0.0662], ["S", 0.1809, 0.5141, 0.0027], ["S", 0.1772, 0.5163, 0.1311], ["Mo", 0.5109, 0.3478, 0.0656], ["S", 0.1762, 0.0142, 0.0005], ["S", 0.1784, 0.0149, 0.1308], ["Mo", 0.6768, 0.6807, 0.0669], ["S", 0.344, 0.3483, 0.0013], ["S", 0.3449, 0.3466, 0.1313], ["Mo", 0.8427, 0.0149, 0.0663], ["S", 0.5106, 0.6816, 0.0024], ["S", 0.5112, 0.6829, 0.1319], ["Mo", 0.677, 0.1809, 0.0655], ["S", 0.3446, 0.8481, 0.0006], ["S", 0.3441, 0.8492, 0.1307], ["Mo", 0.8433, 0.5145, 0.0656], ["S", 0.5107, 0.1814, 0.0007], ["S", 0.5104, 0.1812, 0.1303], ["Mo", 0.0115, 0.8482, 0.0664], ["S", 0.6771, 0.516, 0.0005], ["S", 0.6767, 0.5136, 0.1309], ["Mo", 0.0107, 0.3479, 0.0661], ["S", 0.6772, 0.0145, 0.0008], ["S", 0.6768, 0.0158, 0.131], ["O", 0.235, 0.2927, 0.5476], ["Hf", 0.3082, 0.1397, 0.4135], ["O", 0.8046, 0.3495, 0.6577], ["O", 0.944, 0.7032, 0.3212], ["O", 0.7563, 0.9727, 0.6449], ["Zr", 0.0356, 0.9469, 0.4934], ["Zr", 0.344, 0.5747, 0.8088], ["O", 0.7722, 0.0454, 0.4176], ["O", 0.9717, 0.2971, 0.4695], ["Zr", 0.5344, 0.8589, 0.6414], ["Hf", 0.9484, 0.7813, 0.616], ["O", 0.8081, 0.2128, 0.5692], ["O", 0.3065, 0.5797, 0.7282], ["O", 0.609, 0.7272, 0.6786], ["Zr", 0.147, 0.6671, 0.5838], ["O", 0.1002, 0.3847, 0.38], ["O", 0.3346, 0.8645, 0.6336], ["O", 0.159, 0.2344, 0.7295], ["O", 0.1167, 0.8658, 0.5632], ["Zr", 0.8169, 0.8868, 0.7119], ["O", 0.9314, 0.0644, 0.52], ["O", 0.2652, 0.9418, 0.7377], ["Hf", 0.981, 0.1714, 0.4055], ["O", 0.0343, 0.2622, 0.6281], ["O", 0.8409, 0.8182, 0.8767], ["O", 0.3028, 0.8042, 0.5271], ["O", 0.8539, 0.5748, 0.847], ["O", 0.0353, 0.1542, 0.3301], ["Hf", 0.1914, 0.4047, 0.6804], ["O", 0.9682, 0.1037, 0.859], ["Hf", 0.5857, 0.0304, 0.3888], ["O", 0.9914, 0.3457, 0.7216], ["O", 0.7269, 0.4528, 0.7456], ["O", 0.3834, 0.43, 0.6532], ["Hf", 0.0493, 0.2773, 0.5448], ["O", 0.461, 0.8665, 0.7254], ["O", 0.4672, 0.8643, 0.4435], ["Hf", 0.089, 0.5066, 0.4461], ["O", 0.0695, 0.6799, 0.4711], ["O", 0.5067, 0.2228, 0.5669], ["O", 0.2757, 0.7139, 0.8122], ["O", 0.3927, 0.0228, 0.3907], ["Hf", 0.0586, 0.9769, 0.844], ["O", 0.5557, 0.1832, 0.8012], ["O", 0.6488, 0.8073, 0.4916], ["O", 0.6089, 0.0953, 0.6674], ["O", 0.991, 0.9562, 0.6599], ["O", 0.1387, 0.5607, 0.6553], ["Zr", 0.9127, 0.5424, 0.6911], ["Hf", 0.743, 0.3724, 0.8175], ["Zr", 0.2405, 0.7403, 0.7173], ["O", 0.2116, 0.6957, 0.3835], ["Zr", 0.3447, 0.0111, 0.5747], ["O", 0.7283, 0.4613, 0.5134], ["Hf", 0.4483, 0.7236, 0.5167], ["O", 0.1808, 0.3994, 0.8258], ["O", 0.9016, 0.4765, 0.4102], ["O", 0.6697, 0.2403, 0.3595], ["O", 0.2814, 0.0346, 0.493], ["O", 0.7203, 0.7219, 0.7715], ["O", 0.1221, 0.9012, 0.4145], ["O", 0.1227, 0.1322, 0.4421], ["O", 0.3183, 0.5924, 0.4544], ["Zr", 0.1985, 0.3495, 0.3144], ["Zr", 0.4285, 0.3702, 0.5781], ["O", 0.8442, 0.0752, 0.7416], ["O", 0.851, 0.7803, 0.5476], ["O", 0.0414, 0.6182, 0.7596], ["O", 0.7239, 0.5664, 0.4182], ["O", 0.2718, 0.0963, 0.6287], ["O", 0.4011, 0.2079, 0.7258], ["O", 0.8171, 0.6734, 0.6813], ["O", 0.1125, 0.4948, 0.5369], ["O", 0.1528, 0.3665, 0.2366], ["O", 0.0775, 0.539, 0.9024], ["O", 0.5268, 0.8726, 0.3376], ["Hf", 0.9981, 0.2456, 0.7904], ["Hf", 0.7306, 0.0494, 0.5076], ["O", 0.5895, 0.4021, 0.8561], ["Hf", 0.8356, 0.1816, 0.6646], ["O", 0.1156, 0.8455, 0.8715], ["O", 0.2456, 0.1491, 0.8376], ["O", 0.8807, 0.8132, 0.4449], ["Hf", 0.3898, 0.6947, 0.3756], ["O", 0.9204, 0.5724, 0.5979], ["O", 0.8717, 0.3, 0.8283], ["O", 0.0119, 0.9466, 0.7653], ["Hf", 0.6903, 0.3614, 0.437], ["Zr", 0.4802, 0.0642, 0.7306], ["O", 0.6548, 0.1668, 0.4689], ["O", 0.4846, 0.2983, 0.4355], ["O", 0.3246, 0.2592, 0.3402], ["Hf", 0.2642, 0.8498, 0.447], ["Zr", 0.692, 0.6246, 0.8402], ["Hf", 0.1827, 0.066, 0.7047], ["Hf", 0.7189, 0.3531, 0.582], ["Hf", 0.7064, 0.6566, 0.4917], ["O", 0.5657, 0.9405, 0.5585], ["Zr", 0.0777, 0.6636, 0.8439], ["Hf", 0.4239, 0.2816, 0.8035], ["O", 0.5128, 0.546, 0.5302], ["O", 0.4732, 0.4798, 0.7765], ["O", 0.0836, 0.7476, 0.6656], ["Hf", 0.9409, 0.6855, 0.4015], ["Zr", 0.5943, 0.5437, 0.697], ["O", 0.6217, 0.4472, 0.6276], ["O", 0.5143, 0.6399, 0.8696], ["O", 0.4016, 0.6818, 0.5973], ["O", 0.3669, 0.5411, 0.3288], ["H", 0.0145, 0.7691, 0.2964], ["H", 0.0699, 0.2927, 0.2193], ["H", 0.4206, 0.3352, 0.3416], ["H", 0.7436, 0.2925, 0.3332], ["H", 0.5087, 0.6683, 0.9075], ["H", 0.0582, 0.4449, 0.8954], ["H", 0.8761, 0.0589, 0.8755], ["H", 0.8438, 0.8197, 0.9175]]}, "structure_after_r2scan": {"lattice_angstrom": [[11.0, 0.0, 0.0], [-5.5, 9.526, 0.0], [0.0, 0.0, 23.924]], "sites_fractional": [["Mo", 0.2633, 0.7147, 0.0643], ["S", 0.9279, 0.3802, 0.9997], ["S", 0.9295, 0.3816, 0.1297], ["Mo", 0.4297, 0.0485, 0.0641], ["S", 0.0966, 0.7156, 0.9997], ["S", 0.0967, 0.7145, 0.13], ["Mo", 0.2632, 0.215, 0.0642], ["S", 0.9323, 0.8831, 0.9999], ["S", 0.9302, 0.8823, 0.1299], ["Mo", 0.4295, 0.5481, 0.0647], ["S", 0.0966, 0.2155, 0.9987], ["S", 0.0966, 0.2148, 0.1292], ["Mo", 0.5965, 0.8822, 0.0646], ["S", 0.2639, 0.5483, 0.9991], ["S", 0.2631, 0.5484, 0.1297], ["Mo", 0.5963, 0.382, 0.0641], ["S", 0.2629, 0.0481, 0.9989], ["S", 0.264, 0.0491, 0.1298], ["Mo", 0.7636, 0.7153, 0.0646], ["S", 0.4294, 0.3818, 0.9989], ["S", 0.4296, 0.3813, 0.1297], ["Mo", 0.9299, 0.049, 0.0643], ["S", 0.5964, 0.7155, 0.9997], ["S", 0.5967, 0.7153, 0.1298], ["Mo", 0.7625, 0.2146, 0.0647], ["S", 0.4299, 0.8816, 0.9989], ["S", 0.4296, 0.8819, 0.1296], ["Mo", 0.9296, 0.5483, 0.0644], ["S", 0.5967, 0.2153, 0.9988], ["S", 0.5958, 0.2152, 0.1296], ["Mo", 0.0976, 0.882, 0.065], ["S", 0.7631, 0.5487, 0.9988], ["S", 0.7628, 0.5484, 0.1296], ["Mo", 0.0966, 0.382, 0.0643], ["S", 0.7629, 0.0486, 0.999], ["S", 0.7633, 0.0484, 0.1299], ["O", 0.2091, 0.2832, 0.5493], ["Hf", 0.2813, 0.1313, 0.4139], ["O", 0.7748, 0.3383, 0.6611], ["O", 0.9178, 0.6896, 0.3219], ["O", 0.7308, 0.9641, 0.6448], ["Zr", 0.0091, 0.9357, 0.4941], ["Zr", 0.3182, 0.566, 0.8106], ["O", 0.7444, 0.0377, 0.4176], ["O", 0.9435, 0.2845, 0.4708], ["Zr", 0.5076, 0.8493, 0.6416], ["Hf", 0.9228, 0.7695, 0.6159], ["O", 0.7825, 0.2045, 0.5705], ["O", 0.2812, 0.5676, 0.7298], ["O", 0.5812, 0.7181, 0.6779], ["Zr", 0.1235, 0.6573, 0.5851], ["O", 0.0734, 0.3736, 0.3819], ["O", 0.3071, 0.8533, 0.6349], ["O", 0.1336, 0.225, 0.73], ["O", 0.0911, 0.8533, 0.5639], ["Zr", 0.7903, 0.8764, 0.7107], ["O", 0.9047, 0.054, 0.5204], ["O", 0.2359, 0.9298, 0.7375], ["Hf", 0.9537, 0.1603, 0.4061], ["O", 0.0079, 0.2523, 0.6294], ["O", 0.8113, 0.7979, 0.8763], ["O", 0.2775, 0.7952, 0.5277], ["O", 0.828, 0.5566, 0.85], ["O", 0.0054, 0.1463, 0.3299], ["Hf", 0.1676, 0.396, 0.6807], ["O", 0.9397, 0.0878, 0.8585], ["Hf", 0.5568, 0.02, 0.3888], ["O", 0.9671, 0.3371, 0.7228], ["O", 0.7, 0.4495, 0.7493], ["O", 0.3583, 0.4211, 0.6537], ["Hf", 0.0229, 0.2666, 0.5462], ["O", 0.4335, 0.8559, 0.7255], ["O", 0.4407, 0.8544, 0.4434], ["Hf", 0.0612, 0.4945, 0.4477], ["O", 0.0432, 0.6694, 0.4719], ["O", 0.4804, 0.2132, 0.5681], ["O", 0.2487, 0.7038, 0.8121], ["O", 0.3651, 0.0137, 0.3919], ["Hf", 0.0287, 0.9614, 0.8427], ["O", 0.5279, 0.171, 0.8], ["O", 0.6232, 0.7985, 0.4916], ["O", 0.5803, 0.0821, 0.6662], ["O", 0.965, 0.9452, 0.6591], ["O", 0.1134, 0.5503, 0.6567], ["Zr", 0.8851, 0.5335, 0.6928], ["Hf", 0.7137, 0.3559, 0.8184], ["Zr", 0.2129, 0.7284, 0.7182], ["O", 0.182, 0.6852, 0.3836], ["Zr", 0.3197, 0.0008, 0.5751], ["O", 0.6978, 0.4506, 0.5149], ["Hf", 0.4224, 0.7141, 0.5169], ["O", 0.1569, 0.3874, 0.8268], ["O", 0.8746, 0.4649, 0.412], ["O", 0.6402, 0.2308, 0.3603], ["O", 0.2546, 0.025, 0.4939], ["O", 0.6926, 0.7123, 0.7701], ["O", 0.0948, 0.8901, 0.416], ["O", 0.0955, 0.121, 0.4423], ["O", 0.2895, 0.5843, 0.455], ["Zr", 0.1669, 0.3422, 0.3144], ["Zr", 0.4046, 0.3622, 0.578], ["O", 0.8203, 0.0663, 0.7414], ["O", 0.8241, 0.7683, 0.548], ["O", 0.014, 0.6077, 0.7609], ["O", 0.6986, 0.5561, 0.4189], ["O", 0.2449, 0.0825, 0.6297], ["O", 0.3732, 0.197, 0.726], ["O", 0.7897, 0.6639, 0.681], ["O", 0.0864, 0.4836, 0.5383], ["O", 0.1119, 0.3777, 0.2402], ["O", 0.079, 0.5362, 0.9041], ["O", 0.4963, 0.8639, 0.3371], ["Hf", 0.9735, 0.2357, 0.7905], ["Hf", 0.7045, 0.0415, 0.5081], ["O", 0.5613, 0.3866, 0.8571], ["Hf", 0.8105, 0.173, 0.6654], ["O", 0.0837, 0.829, 0.8716], ["O", 0.2162, 0.1319, 0.836], ["O", 0.8549, 0.8031, 0.4452], ["Hf", 0.3607, 0.686, 0.3757], ["O", 0.8927, 0.559, 0.599], ["O", 0.8487, 0.2912, 0.8291], ["O", 0.9837, 0.9328, 0.7644], ["Hf", 0.6621, 0.3512, 0.4382], ["Zr", 0.451, 0.0521, 0.7292], ["O", 0.6277, 0.1579, 0.4702], ["O", 0.4563, 0.2888, 0.4373], ["O", 0.2944, 0.25, 0.3407], ["Hf", 0.2379, 0.8407, 0.4481], ["Zr", 0.6644, 0.6058, 0.8366], ["Hf", 0.1549, 0.0547, 0.705], ["Hf", 0.6937, 0.3448, 0.5839], ["Hf", 0.6802, 0.6475, 0.4918], ["O", 0.5386, 0.9303, 0.5586], ["Zr", 0.0506, 0.6478, 0.8458], ["Hf", 0.3956, 0.2685, 0.8035], ["O", 0.4858, 0.5377, 0.5302], ["O", 0.4499, 0.4693, 0.7782], ["O", 0.0553, 0.7349, 0.6663], ["Hf", 0.9163, 0.6744, 0.4024], ["Zr", 0.5667, 0.5357, 0.6974], ["O", 0.5954, 0.438, 0.6287], ["O", 0.4931, 0.6305, 0.8688], ["O", 0.3726, 0.6714, 0.5974], ["O", 0.3382, 0.5295, 0.3309], ["H", 0.9904, 0.732, 0.2944], ["H", 0.0226, 0.3156, 0.2233], ["H", 0.3906, 0.3265, 0.3408], ["H", 0.717, 0.2834, 0.335], ["H", 0.507, 0.684, 0.9026], ["H", 0.068, 0.4454, 0.8953], ["H", 0.8485, 0.0429, 0.876], ["H", 0.8317, 0.7833, 0.9143]]}, "definitions": "The barrier for holes is the channel's valence edge less the insulator's, and that for electrons is the insulator's conduction edge less the channel's. By our own rule, the glass's valence edge passes over one filled level for every 20 anions, which in oxides usually puts it 0.2 to 0.7 eV under the highest, and with nitrogen can put it further. Its conduction edge passes over up to as many empty levels that are spread over fewer than ten atoms.", "run_times": ["r²SCAN and HSE06 on the channel in our DFT code, 2 runs (3 to 12 atoms): 8 to 30 s each on 16 vCPUs (AMD EPYC, Intel Xeon).", "melt, quench and vibrations of the glass with PET-MAD, 6 runs (99 atoms): 1,323 to 3,395 s each on 4 vCPUs (AMD EPYC, Intel Xeon).", "r²SCAN relaxation of the glass in our DFT code, 6 runs (99 atoms): 97 to 280 s each on 16 vCPUs (AMD EPYC, Intel Xeon).", "levels of the glass in our DFT code, once with HSE06 and twice with dielectric-dependent PBE0, 6 runs (99 atoms): 339 to 911 s each on 16 vCPUs (AMD EPYC, Intel Xeon).", "melt and quench of the film with PET-MAD, 16 runs (117 atoms): 685 to 2,008 s each on 4 vCPUs (AMD EPYC, Intel Xeon).", "relaxation of the sheet on the film with PET-MAD and D3, 16 runs (153 atoms): 316 to 652 s each on 4 vCPUs (AMD EPYC, Intel Xeon).", "r²SCAN+rVV10 relaxation of the stack in our DFT code, 16 runs (153 atoms): 73 to 204 s each on 16 vCPUs (AMD EPYC, Intel Xeon)."]}